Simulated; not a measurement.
{"formula": "LaBi2O4Te", "space_group": "P4/mmm", "property": "orbital make-up of the electronic states", "method": {"name": "r²SCAN, with Löwdin's projections of the states", "program": "our DFT code", "known_error": "In our tests on 61 crystals, our DFT code and VASP agreed within 0.05 eV on a centre and 1 point on a share nine times in ten, but another choice of orbitals often changes a share by 10 to 60% of itself, and typically moves a centre by 0.1 eV, or by 0.3 for an early metal's d and 0.7 for a metal's p."}, "notes": ["Our DFT code projects the states on free atoms' orbitals, made orthogonal by Löwdin's method, and our own script averages over energy, so counts and shares are approximate.", "A shell's centre is the mean energy of the middle 80% of its filled states, over all its element's atoms, and its marks are the means around their 10% and 90% points. Its count includes its share of the bonds, so a formally empty shell has one too.", "What a shell has below the lowest energy that is counted, as in the 2s bands of N, O and F, is left out, so its count can be short.", "Energies are from the Fermi level, and states are counted down to −12 eV, or −17 for Bi 6s and Te 5s. A shell may have gaps between its marks, so its centre is a mean and needn't be a level. Weight in a distant band can pull a mark far out, and the centre too.", "Densities of states are of both spins, and are converged to about 5%, except beside narrow peaks and in dips. Those at the Fermi level are averaged over about 0.1 eV, so beside a steep edge they take in its tail.", "The rest of the states lies in shells that aren't named, such as most elements' outer s, or in no orbital, as between the atoms. Most metals' empty p shells aren't projected on, so their neighbours' counts and shares take in part of that weight.", "The d shell of La is wide enough to take in part of the neighbours' states, so its weight in the filled states and at the Fermi level can be too high.", "The f shell of La is empty in the free atom, so its count is mixed in from other states, and its weight in the filled states and at the Fermi level depends much on the projection.", "These states are calculated without spin–orbit coupling, which would split Bi 6p and Te 5p."], "structure": {"cell": {"a": 3.946, "c": 10.306}, "sites": [["La", "1a", 0, 0, 0], ["Bi", "2h", 0.5, 0.5, 0.2517], ["O", "4i", 0, 0.5, 0.1479], ["Te", "1b", 0, 0, 0.5]], "relaxed_in": "r²SCAN", "starting_structure": "a calculated one from the Alexandria database"}, "values": {"filled_shells": {"La 5d": {"electrons_per_atom": 1.1, "centre_eV": -3.51, "lower_mark_eV": -5.2, "upper_mark_eV": -1.8}, "La 4f": {"electrons_per_atom": 0.2, "centre_eV": -2.29, "lower_mark_eV": -4.4, "upper_mark_eV": -1.3}, "Bi 6s": {"electrons_per_atom": 1.7, "centre_eV": -9.13, "lower_mark_eV": -10.9, "upper_mark_eV": -2.1}, "Bi 6p": {"electrons_per_atom": 1.5, "centre_eV": -3.99, "lower_mark_eV": -5.8, "upper_mark_eV": -1.9}, "O 2p": {"electrons_per_atom": 4.9, "centre_eV": -2.92, "lower_mark_eV": -5.3, "upper_mark_eV": -1.5}, "Te 5s": {"electrons_per_atom": 1.9, "centre_eV": -10.1, "lower_mark_eV": -10.8, "upper_mark_eV": -9.0}, "Te 5p": {"electrons_per_atom": 4.4, "centre_eV": -1.23, "lower_mark_eV": -3.2, "upper_mark_eV": -0.4}}, "states_at_the_fermi_level_per_eV_per_atom": 0.14, "mean_states_per_eV_per_atom_in_ranges_from_the_fermi_level": {"−1.5 to 0 eV": 0.44, "−0.3 to 0 eV": 0.15, "0 to 0.3 eV": 0.15, "0 to 1.5 eV": 0.083}, "shares_at_the_fermi_level_percent": {"Te 5p": 84, "O 2p": 6, "Bi 6p": 4, "Bi 6s": 2, "Te 5s": 1, "the rest": 2}, "states_at_the_fermi_level_per_eV_per_atom_of_its_element": {"La 5d": 0.004, "La 4f": 0.002, "Bi 6s": 0.012, "Bi 6p": 0.024, "O 2p": 0.017, "Te 5s": 0.009, "Te 5p": 0.92}}, "ground_state": {"method": "r²SCAN", "program": "our DFT code", "energy_above_hull_meV_per_atom": 37, "magnetic_order": "none"}, "notes_on_the_results": {"notes": ["Within 1.5 eV of the Fermi level the density of states, per eV and atom and averaged over about 0.1 eV, is highest (1.03) at the lower end of that range. Unaveraged, it is under 0.002, as in a gap or a very light band, from about +0.95 to +1.50 eV."]}, "run_times": {"this_property": ["Our DFT code, r²SCAN single point with density of states (8 atoms, 324 k-points, 2,023-point k-mesh for the density of states): 13 s on 16 vCPUs (AMD EPYC)."]}}